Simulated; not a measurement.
{"formula": "SrSn2", "space_group": "R-3m", "property": "relaxed structure and formation energy", "method": {"name": "r²SCAN", "program": "dft", "known_error": "On alloys and other crystals with few anions or none in our tests, it missed measured formation enthalpies by 0.05 eV per atom and volumes by 1.5% on average. Its competing phases and elements may have used one too. Put on one zero, their energies agreed within 0.13 meV per atom in nine of ten, but about one magnetic run in fifty ended in another state."}, "notes": ["A learned potential took the relaxation's first steps, and DFT finished it. No distortion of lower symmetry was looked for, except any that an order of spins or orbitals brings, so the crystal may be unstable against one.", "The values with spin–orbit coupling rest on a further run, with no atom moved. All the others leave it out.", "The hull is built from a list of measured and predicted phases of these elements, in the same method. Most of those were relaxed by a learned potential and then loosely by DFT, which in a few left the potential's cell as it was.", "The states at the Fermi level are averaged over about 0.1 eV.", "r²SCAN puts grey tin, the reference for Sn, about 0.1 eV per atom too far below white tin, the metal (against the real difference in Mehl et al., arXiv:2010.07168). So a metal's formation energy can be about 0.1 eV too high for each Sn atom, as our fit to measured intermetallics also finds, with a wide scatter. That changes its energy above the hull only where elemental Sn is a competing phase."], "values": {"formation_energy_eV_per_atom": -0.601, "energy_above_hull_meV_per_atom": 0, "cohesive_energy_eV_per_atom": 3.37, "band_gap_eV": 0.0, "states_at_fermi_level_per_eV_per_atom": 0.13, "unenhanced_sommerfeld_coefficient_mJ_per_K2_per_mol_of_atoms": 0.32, "density_g_per_cm3": 5.2, "volume_Å3_per_atom": 34.6, "magnetic_order": "none", "formation_energy_with_spin_orbit_eV_per_atom": -0.602, "band_gap_with_spin_orbit_eV": 0.0, "states_at_fermi_level_with_spin_orbit_per_eV_per_atom": 0.14, "dimensions_of_bonding": 3, "is_polar": false, "nearest_neighbours_Å": {"Sn–Sn": 2.93, "Sr–Sn": 3.46}, "neighbours": {"Sr": "8 Sn (6 at 3.46 and 2 at 3.58 Å)", "Sn": "3 Sn at 2.93 Å and 4 Sr (3 at 3.46 and 1 at 3.58 Å)"}, "lowest_mixture_of_other_formulas": [{"formula": "Sr3Sn5", "space_group": "Cmcm", "share_of_atoms": 0.889, "formation_energy_eV_per_atom": -0.629, "structure_is_from": "the Materials Project"}, {"formula": "Sn", "share_of_atoms": 0.111}], "energy_above_that_mixture_meV_per_atom": -42}, "structure": {"cell": {"a": 4.529, "c": 17.528}, "sites": [["Sr", "3a", 0, 0, 0], ["Sn", "6c", 0, 0, 0.2041]], "relaxed_in": "r²SCAN", "before_relaxation": {"source": "a guess, made by putting other elements into a known structure and scaling its cell", "space_group": "R-3m", "cell": {"a": 4.542, "c": 17.987}, "sites": [["Sr", "3a", 0, 0, 0], ["Sn", "6c", 0, 0, 0.2015]]}}, "notes_on_the_results": {"notes": ["The formation energy is relative to fcc Sr (ferromagnetic in r²SCAN, unlike the real metal; the moments lower it by about 8 meV per atom) and grey Sn.", "Another structure of this formula, one built by analogy with a form of CaGe₂, in space group P6_3mc, lies 3 meV per atom below the crystal, which counts as a tie, and its volume is about 2% smaller.", "No moments survive from a start with parallel spins.", "Its electrons could fill whole bands, but these overlap the next by at least 0.70 eV."]}, "run_times": {"relaxation_and_ground_state": ["The learned potential PET-MAD, first guess at the structure, which DFT may not use (3 atoms): 10 s on 4 vCPUs (Intel Xeon).", "r²SCAN single point, 3 runs (3 atoms): from 5 s (320 k-points, light settings) to 9 s (320 k-points, spin-polarised, light settings) on 4 vCPUs (AMD EPYC), summing to 21 s.", "r²SCAN relaxation, 2 runs (3 atoms): 7 s (448 k-points, 4 steps) and 10 s (196 k-points, 6 steps) on 4 vCPUs (AMD EPYC).", "r²SCAN relaxation (3 atoms, 2,646 k-points, 4 steps): 13 s on 16 vCPUs (AMD EPYC).", "r²SCAN single point with band energies, 3 runs (3 atoms, 500 k-points): from 6 s (bands at 19 k-points) to 27 s (bands at 278 k-points) on 4 vCPUs (AMD EPYC), summing to 41 s.", "r²SCAN single point with band energies (3 atoms, 500 k-points, bands at 806 k-points): 9 s on 16 vCPUs (AMD EPYC).", "r²SCAN single point with density of states (3 atoms, 1,600 k-points): 12 s on 4 vCPUs (AMD EPYC).", "r²SCAN+SOC single point with density of states (3 atoms, 1,600 k-points): 15 s on 16 vCPUs (AMD EPYC).", "Together these used 17 vCPU-minutes."]}}